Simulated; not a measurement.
{"formula": "WS2", "space_group": "P6_3/mmc", "property": "point defect", "of": {"defect": "P on W's site"}, "method": {"name": "HSE06 supercell at one k-point, with the atoms relaxed from where r²SCAN+rVV10 left them after a search in PBEsol, and corrected for its size, with r²SCAN+rVV10's changes of energy in a larger supercell of 114 atoms", "program": "VASP 6.6.1, with our DFT code for the band gap and the permittivities, our DFT code for the step to the valence-band top and the gap's change on relaxing, and pydefect 0.10.1 for the correction", "known_error": "This sort of defect wasn't checked systematically, but donors' levels deeper than 0.1 eV were 0.3 eV from measured ones on average, and anion vacancies' 0.5 eV; those tests had no larger supercell and no relaxation in the hybrid. This method failed a later check on impurities of many sorts, though it would have passed without the cases in Ge. It missed 11 of 52 measured levels, and we allowed at most a fifth. With each missed one put at a band edge, it was off by 17% of the gap on average, and a guess of mid-gap by 24%. That leaves out 54 more, which it hadn't settled or hadn't been run for. Of the 33 in hosts other than Ge it missed 2, and was off by 9%, against that guess's 24%. Any check of this hybrid's levels against measurement, here or in the notes, used r²SCAN's step from the supercell's highest filled level to the valence-band top. None was repeated with the hybrid's own step, which is used here. That step is calculated in our DFT code, and is taken to be the same in VASP."}, "notes": ["Charges from +1 to −3 were calculated, in a supercell of 54 atoms whose images lie 9.5 Å apart. There, at one mean-value k-point, away from Γ, VASP relaxed 22 defect structures with PBEsol, and then, with r²SCAN+rVV10, the best at each charge that the defect held. A relaxation stops, often at its first step in the second functional, once it is predicted to gain under 4 meV more in the first or 8 meV in the second, and that gain is counted. One that runs out of steps may have up to 50 meV left. The size correction (after Kumagai and Oba) uses a static permittivity of 5.4 to 13.3 by axis.", "Only the nearest neighbours are listed, so longer bonds may be left out.", "The remaining notes are on the crystal's structure and ground state.", "The gap in r²SCAN+rVV10 is typically 20 to 30% too narrow, by our tests."], "caution": "Some of these results are doubtful; see the notes after them.", "structure": {"cell": {"a": 3.17, "c": 12.492}, "sites": [["W", "2c", "1/3", "2/3", 0.25], ["S", "4f", "1/3", "2/3", 0.6249]], "relaxed_in": "r²SCAN+rVV10", "starting_structure": "a measured one from the Crystallography Open Database"}, "values": {"host_band_gap_eV": 1.55, "stable_charges": [0, -1], "further_charges_may_be_stable": true, "transition_levels": [{"charges": "0/-1", "above_valence_band_eV": 0.28, "below_conduction_band_eV": 1.27}], "capture_of_a_carrier": {"charge_before": 0, "captures": "electron", "zero_phonon_line_eV": 1.27, "relaxation_energy_eV": 0.04, "mean_phonon_energy_meV": null, "huang_rhys_factor": null, "classical_barrier_to_nonradiative_capture_eV": null, "emission_peak_if_radiative_eV": 1.23, "emission_width_at_300_K_eV": 0.11}}, "ground_state": {"method": "r²SCAN+rVV10", "program": "our DFT code", "energy_above_hull_meV_per_atom": 0, "magnetic_order": "none"}, "notes_on_the_results": {"notes": ["VASP then relaxed the perfect cell and five of the defect's structures in HSE06, on the same lattice but without dispersion forces. The perfect cell's atoms moved by up to 0.02 Å, which gained 0.13 eV, and the defect's structures were given the same moves beforehand. The valence-band top is the perfect cell's highest level, moved by HSE06's own step from its k-point to the true top. The gap of 1.55 eV is HSE06's by our DFT code on r²SCAN's structure, less the 0.03 eV by which relaxing narrowed it in the crystal's own cell. These values leave out spin–orbit coupling, which narrows the ground state's gap by 0.05 eV. The step from the perfect cell's highest filled level to the valence-band top is 0.39 eV, by two HSE06 runs in our DFT code: the relaxed perfect supercell at its one k-point, and the crystal's own cell on a k-mesh, with its atoms given that part of the supercell's moves which keeps the crystal's symmetry. Having only one k-point shifts that level, usually downwards through the exact exchange, and counting the step from it cancels that error.", "With r²SCAN+rVV10, VASP also relaxed the states that are stable or nearly so in a larger supercell, of 114 atoms whose images lie 13.8 Å apart, and corrected them likewise. That changed their energies by +0.10 eV at 0, −0.07 eV at −1 and −0.11 eV at −2. HSE06 wasn't run in that cell, and its energies at those charges are given the same changes. A still larger cell might move a level by up to as much again, either way.", "Not every state passed its checks in the larger supercell: at a charge of +1, a filled level lies too near an empty one there to be sure that it holds its electrons. So that cell gives no settled energy at a charge of +1. Any figure for that charge is only rough, and takes its change from the nearest states that passed, as +0.10 eV at +1.", "As the Fermi level rises through the gap, the defect's charge goes from 0 to −1. (0/−1) lies 0.28 eV above the valence-band top and 1.27 eV below the conduction-band bottom. It isn't known whether the defect can turn positive.", "At a charge of 0, with one unpaired electron and 82% of the atoms' spin on four W, it has 4 S at 2.24 Å and 2 W at 2.71 Å, where W had 6 S at 2.40 Å (of which 2 S are now 2.80 to 2.94 Å away), and lies 0.6 Å off the site. At a charge of −1, it has 4 S at 2.24 Å and 2 W at 2.72 Å, where W had 6 S at 2.40 Å (of which 2 S are now 2.80 to 2.86 Å away), and lies 0.6 Å off the site.", "The defect's own relaxation in HSE06 gained 0.01 eV at +1, 0.01 eV at 0, 0.01 eV at −1, 0.00 eV at −2 and 0.02 eV at −3.", "At a charge of 0 the defect can capture an electron from the conduction-band bottom, which frees 1.27 eV. The atoms then move, by 1.0 amu^½ Å in mass-weighted distance, and give 0.04 eV to phonons, so the emission peaks at 1.23 eV. They relax too little within the cell for the phonons' energy to be told from noise, but by a classical estimate the band is 0.11 eV wide at half its height at 300 K. As it came, that energy is 32 meV, for a Huang–Rhys factor of 1.2, which is only for information. The two states' parabolas cross 9.8 eV up, which is the classical barrier to capture without light. Any error in HSE06's gap passes into these energies. With so little relaxation the barrier can't be told from noise either. In our one test, HSE06 put the emission of C in GaN 0.6 eV too low."]}, "run_times": {"this_property": ["Our DFT code, r²SCAN single point, 2 runs (6 atoms): 5 s (98 k-points) and 5 s (432 k-points) on 4 vCPUs (AMD EPYC).", "Our DFT code, r²SCAN single point with band energies, 4 runs (6 atoms): from 4 s (98 k-points, bands at 7 k-points) to 5 s (98 k-points, bands at 21 k-points) on 4 vCPUs (AMD EPYC), summing to 18 s.", "Our DFT code, HSE06 single point with band energies (6 atoms, 243 k-points, bands at 4 k-points): 33 s on 16 vCPUs (AMD EPYC).", "Our DFT code, r²SCAN DFPT Γ-point phonons, permittivity and Born charges with their ground state (6 atoms, 243 k-points, further k-points of its own for the field's response): 18 s on 16 vCPUs (AMD EPYC).", "pydefect, finite-size charge corrections, 32 runs: 2 s each on 4 vCPUs, summing to 64 s.", "Our DFT code, HSE06 single point of the perfect supercell for the step to the valence-band top (54 atoms, 1 k-point): 24 s on 16 vCPUs (Intel Xeon).", "Our DFT code, HSE06 single point with band edges, on the relaxed atoms, for the step to the valence-band top (6 atoms, 162 k-points): 11 s on 16 vCPUs (Intel Xeon).", "Our DFT code, HSE06 single point with band edges for the step to the valence-band top (6 atoms, 162 k-points): 6 s on 16 vCPUs (Intel Xeon).", "Its runs, timed or not, include those on the perfect crystal, and the semilocal search for the defect's structures."]}}